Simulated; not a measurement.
{"formula": "NbFeSb", "space_group": "F-43m", "property": "point defect", "of": {"defect": "Sb vacancy"}, "method": {"name": "HSE06 supercell at one k-point, with the atoms held where r²SCAN left them after a search in PBEsol, and corrected for its size", "program": "VASP 6.6.1, with our DFT code for the band gap and the permittivities, and pydefect 0.10.1 for the correction"}, "notes": ["Each charge's spin was chosen at a k-point that splits degenerate levels, and in PBEsol unless another came close there, so a higher one may be the true one.", "HSE06 may make the gap of a non-magnetic compound of Fe far too wide, as it does pyrite's by over 1 eV, so levels may lie nearer one edge or both than is given."], "caution": "Some of these results are doubtful; see the notes after them.", "values": {"host_band_gap_eV": 1.26}, "structure": {"cell": {"a": 5.925}, "sites": [["Nb", "4a", 0, 0, 0], ["Fe", "4c", 0.25, 0.25, 0.25], ["Sb", "4b", 0.5, 0.5, 0.5]], "relaxed_in": "r²SCAN", "starting_structure": "a calculated one from the Materials Project"}, "ground_state": {"method": "r²SCAN", "program": "our DFT code", "energy_above_hull_meV_per_atom": 0, "magnetic_order": "none"}, "notes_on_the_results": {"notes": ["Charges from +3 to −3 were calculated, in a supercell of 48 atoms whose images lie 10.3 Å apart. There, at one mean-value k-point, away from Γ, VASP relaxed 19 defect structures with PBEsol, and then, with r²SCAN, the best at each charge that the defect held. A relaxation stops, often at its first step in the second functional, once it is predicted to gain under 4 meV more in the first or 8 meV in the second, and that gain is counted. One that runs out of steps may have up to 50 meV left. The size correction (after Kumagai and Oba) uses a static permittivity of 41.", "VASP then ran HSE06 on five of the defect's structures and on the perfect cell, with the atoms held. Those are the states that were stable in r²SCAN or might become so, and the hybrid hasn't tested any other charge. The valence-band top is the perfect cell's highest level, moved by r²SCAN's step from its k-point to the true top, and the gap of 1.3 eV is HSE06's by our DFT code. These values leave out spin–orbit coupling, which hardly changes the ground state's gap.", "The study in r²SCAN has these doubts. A separate search, for the crystal's doping limits, found this defect lower, with a formation energy at the valence-band top of 9.05 eV at a charge of −4. So which charges are stable isn't settled, nor is any level or energy that this undercuts. The charge +1 would be stable if its energy weren't taken to move with the valence-band top from r²SCAN to HSE06. In our runs HSE06 gave about two thirds of such defects a positive charge, so any level near that band may be wrong, and +1 may be stable. The hybrid ran only on its structures, so a level beside a charge of −4 isn't settled here either.", "As the Fermi level rises through the gap, the defect's charge seems to go from 0 to −1. (0/−1) isn't settled, and came out 0.64 eV above the valence-band top and 0.63 eV below the conduction-band bottom. No positive state was found to be stable in the gap.", "Counting from the valence-band top, the study from r²SCAN's energies, in the same gap, has (0/−1) at 0.71 eV; (−1/−2) at 0.82 eV; (−2/−3) at 0.92 eV.", "At a charge of 0, with one unpaired electron, its 4 nearest Fe (at first 2.57 Å away) move about 0.05 Å inwards, and its 6 nearest Nb (at first 2.96 Å away) move by under 0.05 Å on average. At a charge of −1, with two unpaired electrons, its 4 nearest Fe (at first 2.57 Å away) move by under 0.05 Å on average, and its 6 nearest Nb (at first 2.96 Å away) move about 0.05 Å inwards.", "At a charge of 0 and −1 the host's own atoms have taken moments in the hybrid, which the runs without spin lack. That can make it far too stable, so these levels and energies can't be trusted.", "In r²SCAN another spin lay about as low at a charge of −1, −2 and −3. The hybrid wasn't run with that spin, so such a charge may be more stable than it seems here.", "The remaining notes are on the crystal's structure and ground state.", "Without spin–orbit coupling, a narrow gap in r²SCAN of a compound of Sb, Te, Hg or Tl can be too wide as well as too narrow."], "on_the_method": {"known_error": "This sort of defect wasn't checked systematically, but donors' levels deeper than 0.1 eV were 0.3 eV from measured ones on average, and anion vacancies' 0.5 eV."}}, "run_times": {"this_property": ["Our DFT code, r²SCAN single point (3 atoms, 6×6×6 k-mesh): 4 s on 4 vCPUs (AMD EPYC).", "Our DFT code, HSE06 single point with band energies (3 atoms, 7×7×7 k-mesh, bands at 4 k-points): 35 s on 16 vCPUs (AMD EPYC).", "Our DFT code, r²SCAN single point with band energies (3 atoms, 7×7×7 k-mesh, bands at 4 k-points): 4 s on 4 vCPUs (AMD EPYC).", "Our DFT code, r²SCAN DFPT Γ-point phonons, permittivity and Born charges with their ground state (3 atoms, 432 k-points, further k-points of its own for the field's response): 15 s on 4 vCPUs (AMD EPYC).", "pydefect, finite-size charge corrections, 28 runs: 1 to 3 s each on 4 vCPUs (AMD EPYC), summing to 57 s.", "Its runs, timed or not, include those on the perfect crystal, and the semilocal search for the defect's structures."]}}